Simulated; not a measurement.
{"formula": "Zn5In2Te8", "space_group": "I-4m2", "property": "orbital make-up of the electronic states", "method": {"name": "r²SCAN+rVV10, with Löwdin's projections of the states", "program": "our DFT code", "known_error": "In our tests on 61 crystals, our DFT code and VASP agreed within 0.05 eV on a centre and 1 point on a share nine times in ten, but another choice of orbitals often changes a share by 10 to 60% of itself, and typically moves a centre by 0.1 eV, or by 0.3 for an early metal's d and 0.7 for a metal's p."}, "notes": ["Our DFT code projects the states on free atoms' orbitals, made orthogonal by Löwdin's method, and our own script averages over energy, so counts and shares are approximate.", "A shell's centre is the mean energy of the middle 80% of its filled states, over all its element's atoms, and its marks are the means around their 10% and 90% points. Its count includes its share of the bonds, so a formally empty shell has one too.", "In our tests against measurement (in arXiv:1505.05245 and arXiv:2007.11150), r²SCAN put the d states of Zn and Cd 1.6 to 3.2 eV too high.", "Energies are from the valence-band top, and states are counted down to −17 eV. A shell may have gaps between its marks, so its centre is a mean and needn't be a level. Weight in a distant band can pull a mark far out, and the centre too.", "The shares of the highest filled and the lowest empty state are means over any states that are degenerate with them. Those within 0.3 eV can differ, since a flatter band nearby can outweigh that state.", "The rest of the states lies in shells that aren't named, such as most elements' outer s, or in no orbital, as between the atoms. Most metals' empty p shells aren't projected on, so their neighbours' counts and shares take in part of that weight.", "These states are calculated without spin–orbit coupling, which would split In 5p and Te 5p.", "The remaining notes are on the crystal's structure and ground state.", "Without spin–orbit coupling, a narrow gap in r²SCAN+rVV10 of a compound of Sb, Te, Hg or Tl can be too wide as well as too narrow.", "With spin–orbit coupling a gap in r²SCAN+rVV10 is usually too narrow, so it needn't be nearer the real one than the gap without."], "structure": {"cell": {"a": 8.651, "c": 12.271}, "sites": [["Zn", "2a", 0, 0, 0], ["Zn", "8h", 0.2364, 0.7364, 0.25], ["In", "4f", 0, 0.5, 0.0122], ["Te", "8i", 0.2212, 0, 0.6216], ["Te", "8i", 0.243, 0, 0.1309]], "relaxed_in": "r²SCAN+rVV10", "starting_structure": "a calculated one, made by putting other elements into a structure from the Materials Project or the Crystallography Open Database and relaxing it with the learned potential PET-OMat"}, "values": {"filled_shells": {"Zn 3d": {"electrons_per_atom": 10.0, "centre_eV": -6.89, "lower_mark_eV": -7.1, "upper_mark_eV": -6.7}, "In 5s": {"electrons_per_atom": 1.1, "centre_eV": -6.13, "lower_mark_eV": -11.4, "upper_mark_eV": -3.5}, "In 5p": {"electrons_per_atom": 1.8, "centre_eV": null, "lower_mark_eV": null, "upper_mark_eV": -1.4}, "Te 5s": {"electrons_per_atom": 1.8, "centre_eV": -11.0, "lower_mark_eV": -11.7, "upper_mark_eV": -7.3}, "Te 5p": {"electrons_per_atom": 4.8, "centre_eV": -2.36, "lower_mark_eV": -5.2, "upper_mark_eV": -0.7}}, "shares_within_0.3_eV_of_the_valence_band_top_percent": {"Te 5p": 91, "Zn 3d": 2, "In 5p": 2, "Te 5s": 2, "the rest": 3}, "shares_within_0.3_eV_of_the_conduction_band_bottom_percent": {"In 5s": 42, "Te 5p": 41, "Te 5s": 7, "In 5p": 2, "the rest": 7}, "shares_of_the_highest_filled_state_percent": {"Te 5p": 92, "Zn 3d": 2, "In 5s": 2, "Te 5s": 1, "the rest": 3}, "shares_of_the_lowest_empty_state_percent": {"In 5s": 43, "Te 5p": 36, "Te 5s": 11, "the rest": 9}}, "ground_state": {"method": "r²SCAN+rVV10", "program": "our DFT code", "energy_above_hull_meV_per_atom": 10, "magnetic_order": "none"}, "notes_on_the_results": {"notes": ["Part of In 5p lies far down, among the s bands, which pull its lower mark down to −11.1 eV, and can pull its centre too, which comes out at −4.68 eV, so neither is given as a value."]}, "run_times": {"this_property": ["Our DFT code, r²SCAN+rVV10 single point with density of states (15 atoms, 4×4×4 k-mesh, 9×9×9 k-mesh for the density of states): 68 s on 16 vCPUs (AMD EPYC)."]}}